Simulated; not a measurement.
{"formula": "SrNiGe", "space_group": "Pnma", "property": "Bader charges", "method": {"name": "r²SCAN, with Bader's analysis of the density", "program": "our DFT code", "known_error": "In our tests on over 100 crystals, our DFT code's and VASP's mean charges of an element differed by 0.01 e in the median, and by about 0.3 e at most, in perchlorates, where our DFT code's match a calculation with all the electrons."}, "notes": ["A Bader charge is not an oxidation state: in a salt it's usually smaller, and in an alloy it also counts how the atoms share the space.", "Our own script averages the atoms' charges, and gives any maximum of the density on a bond between two like atoms of a non-metal or metalloid to those atoms.", "Electrons between the atoms, as in an electride, count as an atom's unless the density has a maximum there."], "values": {"mean_charges_e": {"Sr": 1.37, "Ni": -0.53, "Ge": -0.83}, "mean_basin_volumes_Å3": {"Sr": 20.4, "Ni": 18.3, "Ge": 28.9}}, "structure": {"cell": {"a": 5.72, "b": 4.142, "c": 11.416}, "sites": [["Sr", "4c", 0.1199, 0.25, 0.1443], ["Ni", "4c", 0.0992, 0.25, 0.4563], ["Ge", "4c", 0.3656, 0.25, 0.8733]], "relaxed_in": "r²SCAN", "starting_structure": "a measured one from the Crystallography Open Database"}, "ground_state": {"method": "r²SCAN", "program": "our DFT code", "energy_above_hull_meV_per_atom": 0, "magnetic_order": "none"}, "run_times": {"this_property": ["Our DFT code, r²SCAN single point with Bader charges (12 atoms, 324 k-points): 14 s on 16 vCPUs (AMD EPYC)."]}}